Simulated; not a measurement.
{"formula": "Li3Sr2NbN4", "space_group": "Pnnm", "property": "electric field gradients and quadrupole couplings", "method": {"name": "r²SCAN", "program": "dft", "known_error": "In our tests on 74 crystals, 83 quadrupole couplings of various elements lay typically 10% from the measured ones, and within 25% four times in five, though small ones can be far off."}, "notes": ["The gradients are for atoms at rest. Vzz is the tensor's principal value of largest size. A coupling is the size of eQVzz/h, for the isotope's tabulated quadrupole moment Q (Stone, IAEA, INDC(NDS)-0833, 2021). A site's number counts its element's sites in the structure's order.", "The remaining notes are on the crystal's structure and ground state.", "The gap in r²SCAN is typically 20 to 30% too narrow, by our tests."], "caution": "Some of these results are doubtful; see the notes after them.", "structure": {"cell": {"a": 8.688, "b": 8.96, "c": 6.982}, "sites": [["Li", "4g", 0.2036, 0.4208, 0], ["Li", "8h", 0.0198, 0.3658, 0.2397], ["Sr", "4e", 0, 0, 0.2602], ["Sr", "4g", 0.2403, 0.7518, 0], ["Nb", "4g", 0.2864, 0.1368, 0], ["N", "4g", 0.0743, 0.2211, 0], ["N", "4g", 0.4538, 0.2822, 0], ["N", "8h", 0.1975, 0.5189, 0.2649]], "relaxed_in": "r²SCAN", "starting_structure": "a calculated one from the Materials Project"}, "values": {"sites": {"Li1": {"Vzz_1e21_V_per_m2": -0.27, "asymmetry": 0.92, "isotope": "7Li", "quadrupole_coupling_size_MHz": 0.265, "highest_NQR_line_MHz": 0.15}, "Li2": {"Vzz_1e21_V_per_m2": 0.19, "asymmetry": 0.19, "isotope": "7Li", "quadrupole_coupling_size_MHz": 0.184, "highest_NQR_line_MHz": 0.093}, "Sr1": {"Vzz_1e21_V_per_m2": 5.77, "asymmetry": 0.59, "isotope": "87Sr", "quadrupole_coupling_size_MHz": 42.5, "highest_NQR_line_MHz": 6.88}, "Sr2": {"Vzz_1e21_V_per_m2": -5.34, "asymmetry": 0.81, "isotope": "87Sr", "quadrupole_coupling_size_MHz": 39.4, "highest_NQR_line_MHz": 6.21}, "Nb": {"Vzz_1e21_V_per_m2": 6.48, "asymmetry": 0.03, "Vzz_axis": "at 58° to its shortest bond (to N)", "isotope": "93Nb", "quadrupole_coupling_size_MHz": 50.1, "highest_NQR_line_MHz": 8.36}, "N1": {"Vzz_1e21_V_per_m2": -1.55, "asymmetry": 0.34, "isotope": "14N", "quadrupole_coupling_size_MHz": 0.768, "highest_NQR_line_MHz": 0.641}, "N2": {"Vzz_1e21_V_per_m2": -2.45, "asymmetry": 0.3, "isotope": "14N", "quadrupole_coupling_size_MHz": 1.21, "highest_NQR_line_MHz": 0.998}, "N3": {"Vzz_1e21_V_per_m2": 2.02, "asymmetry": 0.88, "isotope": "14N", "quadrupole_coupling_size_MHz": 0.996, "highest_NQR_line_MHz": 0.966}}}, "ground_state": {"method": "r²SCAN", "program": "dft", "energy_above_hull_meV_per_atom": 0, "magnetic_order": "none"}, "notes_on_the_results": {"notes": ["Among the atoms of Nb, Vzz lies along 2 different directions.", "By Löwdin's projections, Nb's d orbitals hold 3.69 electrons, and dxy + dx²−y² − (dxz + dyz)/2 − dz² is +0.04, with z along the axis of Vzz. These counts move charge from anions to cations, so they compare only between sites with like neighbours, and to about 0.03 electron. A positive imbalance makes Vzz more positive, but uneven p orbitals, which aren't counted, often outweigh it.", "Where the asymmetry is near 1, Vzz's sign and axis say little."]}, "run_times": {"this_property": ["r²SCAN single point with electric field gradients (40 atoms, 72 k-points): 19 s on 16 vCPUs (AMD EPYC).", "r²SCAN single point (40 atoms, 72 k-points): 26 s on 16 vCPUs (AMD EPYC).", "Together these used 12 vCPU-minutes."]}}